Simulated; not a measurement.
{"property": "core-level binding energies and their shifts (XPS)", "surface": "TiN(111), with a full layer of O in the places of the next N, and H on one O in three", "species": "BuNH2 (butylamine), after a reaction on the surface. It has become C4H12N (with H from the slab, with no bond to the surface). Within the slab 1 O–H bond opened.", "structure_from": "r²SCAN+rVV10 in our DFT code relaxed it, after a search with a learned potential. That search was for the whole adsorbate and met this product on the way, so other products may lie lower, and the barrier to it wasn't calculated. In that functional it lies at -1.22 eV from the clean slab and the free adsorbate.", "series": ["Core levels of the products of the adsorption of ammonia and the primary amines, RNH2, on TiN(111), with a full layer of O in the places of the next N, and H on one O in three, changing the group R", "Core levels of the products of the adsorption of butyl compounds, BuX, on TiN(111), with a full layer of O in the places of the next N, and H on one O in three, changing the head group X", "Core levels of the products of the adsorption of BuNH2 on the metals, nitrides and oxides that meet in selective deposition, changing the surface", "Core levels of the products of the adsorption of BuNH2 on TiN(111), changing how the surface is ended"], "slab": "The slab was cut from the bulk crystal, with 7 atomic layers, of which 4 are Ti. The lowest 3 are held at the bulk's places. A held layer of O covers its back. Here its cell has 48 Ti, 37 N, 24 O, 15 H and 4 C in all, on 0.93 nm², which makes 1.08 of the added species per nm². The full, ordered layer is an idealised ending.", "definition": "A binding energy is the energy that takes one electron out of that atom's core shell, with the other electrons relaxed and the nuclei held, as in the main line of an X-ray photoelectron spectrum (XPS). It counts from the Fermi level. For a shift from a gas, the clean face's work function is added. A shift is this line less the other, so that a positive one is a higher binding energy. Its initial-state part is the change in the depth of the shell's Kohn–Sham level without a hole, and its final-state part is the rest, which is negative where the hole is better screened. Satellites, multiplets and vibrations are left out.", "method": "Plane-wave PAW DFT in VASP 6.6.1, in r²SCAN, RPBE and PBEsol, all on that one structure, with a cutoff of 450 eV, real-space projectors, Gaussian smearing of 0.15 eV, a shifted 3×3 mesh, and the Coulomb kernel cut off across the vacuum. The PAW files are Ti_sv, N_GW, O, H and C. Each energy is the difference of two self-consistent total energies, with and without the hole (ΔSCF). The hole is spherical and has no spin, and the rest of the core is frozen. The runs have no spin. The electron goes to the Fermi level. Our own classical correction, for a charge and its mirror image with the calculated dipole, takes out the repulsion of the hole's periodic images. Charges are Bader's, from critic2, and count the hole's own. They're only a rough guide to a shift, since a hole makes its atom's basin swell, and the border between two atoms of one element moves easily. So a species' gain of Bader electrons overstates what the hole draws from the slab, most of all where its atom is bonded to the surface. A bond here is a distance within about 0.4 Å of the sum of two covalent radii.", "scale": "The calculation gives only differences, so each functional is made to match one measured line of each element, which no shift depends on: N 1s at 405.52 eV in NH3 gas (as given by Jana and Herbert, 2023); C 1s at 290.84 eV in CH4 gas (as given by Wang and Chong, 2025); O 1s at 539.9 eV in H2O gas (as given by Ozaki et al., 2016); Ti 2p3/2 at 453.8 eV from the Fermi level in titanium (as given by the X-Ray Data Booklet).", "known_errors": "Our lab check was on faces of metals, clean and with atoms or small molecules. r²SCAN missed 19 measured shifts of the substrate's own top atoms by 0.07 eV on average, or 20% of their mean size (RPBE by 0.06 eV and PBEsol by 0.06 eV), and by 0.1 at most, and had the right sign in 15 of the 15 of 0.2 eV or more. It missed 34 binding energies by 0.20 eV on average, or 0.05% (RPBE by 0.26 eV and PBEsol by 0.27 eV), and by 0.7 at most. In a change of those from one species or surface to another it missed by 0.29 eV, or 23% of the changes' mean size. That met our own marks. It had no case like this one, with such a species on this sort of substrate, so these values' errors may be larger. The scale of Ti is set in a metallic crystal, and carries over to other materials less well. On such scales r²SCAN's binding energies of gases were off from measurements by -0.1 to +0.1 eV for Sn, -1.2 to -0.3 eV for Ti, -1.1 to -0.3 eV for Cr, +0.3 to +0.4 eV for Fe and +0.2 to +0.9 eV for Co (at most 0.3%), and no other element was tested. A distance between such a line and another element's has that error too, and shifts between like compounds should be surer. On the molecules by which we chose the PAW files, r²SCAN's shifts differed on average from those of all-electron PySCF, whose whole core relaxes, by 0.04 eV for N (1%; 8 molecules; 0.02 eV in the final-state part alone), 0.05 eV for C (1%; 10 molecules; 0.03 eV in the final-state part alone), 0.03 eV for O (2%; 8 molecules; 0.05 eV in the final-state part alone) and 0.09 eV for Ti (3%; 3 molecules; 0.10 eV in the final-state part alone). In tests on Al, Cu or Ru, a line moved by 0.02 eV on average and 0.07 at most with the holes twice as far apart, at the same coverage (6 holes, in PBEsol); by 0.01 eV on average and 0.02 at most with a finer k-mesh (6 holes, in PBEsol); by 0.04 eV on average and 0.14 at most with a cutoff of 600 eV and exact projectors (6 holes, in r²SCAN). At the top of a tall species the holes' distance moved one by 0.11 eV. No thicker slab of a metal was tested. No shift of a surface species from a free molecule was checked against measurements, and such a one also has the error of the face's vacuum level. The lines are for this coverage, and include the field of the species in the other cells. In three PBEsol tests outside metals, a quarter of the coverage moved a line by 0.14 to 0.37 eV, or 14 to 27% of the species' change to the vacuum level. A line also depends on its structure: bonds 0.02 Å shorter moved one molecule's Hf 4f by 0.22 eV.", "substrate": {"about": "Its own lines are of a hole in a supercell of 128 atoms of the bulk crystal, at the slab's calculated lattice. The scales' crystals have lattices of their own, so even a pure metal's line can differ a little from the one that sets its scale.", "binding_energy_eV": {"Ti 2p3/2": {"r²SCAN": 454.73, "RPBE": 454.75, "PBEsol": 454.76}, "N 1s": {"r²SCAN": 397.22, "RPBE": 397.22, "PBEsol": 397.43}}, "clean_face's_work_function_eV": {"r²SCAN": 3.48, "RPBE": 3.35, "PBEsol": 3.56}, "work_function_with_the_species_in_r²SCAN_eV": 2.24}, "lines": [{"line": "N 1s", "atom": "N1", "which_is": "N in C4H12N (which has no bond to the surface), bonded to 3 H and C", "atoms_like_it_with_itself": 1, "bond_lengths_ang": {"H": [1.02, 1.04, 1.08], "C": [1.48]}, "hydrogen_bonds": ["donated to O, 1.52 Å from the H", "donated to O, 1.82 Å from the H"], "height_over_the_clean_face's_outermost_heavy_atom_ang": 2.0, "doubt": "With a hole in every cell the work function is under 2 eV, so the species probably draws too many electrons. In one such test, putting the holes twice as far apart cut those by 30%, and the line by 0.11 eV. The hole draws much of an electron from the slab, although its species has no bond to the surface. That state may be weak in a spectrum, whose main line would then lie higher.", "binding_energy_eV": {"r²SCAN": 402.37, "RPBE": 402.23, "PBEsol": 402.17}, "shifts": [{"from": "the substrate's own line", "eV": {"r²SCAN": 5.15, "RPBE": 5.01, "PBEsol": 4.73}, "initial-state_part_in_r²SCAN_eV": 2.69, "final-state_part_in_r²SCAN_eV": 2.46}, {"from": "free BuNH2's N bonded to 2 H and C", "eV": {"r²SCAN": 1.1, "RPBE": 0.87, "PBEsol": 0.93}, "initial-state_part_in_r²SCAN_eV": 3.21, "final-state_part_in_r²SCAN_eV": -2.11}], "in_r²SCAN": {"bader_charge_without_and_with_the_hole_e": [-1.27, -1.36], "species'_gain_of_bader_electrons_with_the_hole": 0.56, "correction_for_the_hole's_images_already_included_eV": -0.03}}, {"line": "C 1s", "atom": "C2", "which_is": "C in C4H12N (which has no bond to the surface), bonded to 2 H, N and C", "atoms_like_it_with_itself": 1, "bond_lengths_ang": {"H": [1.09, 1.09], "N": [1.48], "C": [1.52]}, "height_over_the_clean_face's_outermost_heavy_atom_ang": 3.3, "doubt": "The hole draws much of an electron from the slab, although its species has no bond to the surface. That state may be weak in a spectrum, whose main line would then lie higher.", "binding_energy_eV": {"r²SCAN": 288.14, "RPBE": 287.9, "PBEsol": 287.97}, "shifts": [{"from": "free BuNH2's C bonded to 2 H, N and C", "eV": {"r²SCAN": 0.36, "RPBE": 0.05, "PBEsol": 0.22}, "initial-state_part_in_r²SCAN_eV": 1.95, "final-state_part_in_r²SCAN_eV": -1.59}], "in_r²SCAN": {"bader_charge_without_and_with_the_hole_e": [0.33, -0.81], "species'_gain_of_bader_electrons_with_the_hole": 0.72, "correction_for_the_hole's_images_already_included_eV": 0.0}}, {"line": "C 1s", "atom": "C3", "which_is": "C in C4H12N (which has no bond to the surface), bonded to 3 H and C", "atoms_like_it_with_itself": 1, "bond_lengths_ang": {"H": [1.09, 1.09, 1.09], "C": [1.52]}, "height_over_the_clean_face's_outermost_heavy_atom_ang": 2.9, "doubt": "With a hole in every cell the work function is under 2 eV, so the species probably draws too many electrons. In one such test, putting the holes twice as far apart cut those by 30%, and the line by 0.11 eV. The hole draws much of an electron from the slab, although its species has no bond to the surface. That state may be weak in a spectrum, whose main line would then lie higher.", "binding_energy_eV": {"r²SCAN": 286.32, "RPBE": 286.13, "PBEsol": 286.16}, "shifts": [{"from": "free BuNH2's C bonded to 3 H and C", "eV": {"r²SCAN": -0.75, "RPBE": -1.03, "PBEsol": -0.87}, "initial-state_part_in_r²SCAN_eV": 0.73, "final-state_part_in_r²SCAN_eV": -1.48}], "in_r²SCAN": {"bader_charge_without_and_with_the_hole_e": [-0.01, -1.16], "species'_gain_of_bader_electrons_with_the_hole": 0.57, "correction_for_the_hole's_images_already_included_eV": -0.01}}, {"line": "C 1s", "atom": "C4", "which_is": "C in C4H12N (which has no bond to the surface), bonded to 2 H and 2 C", "atoms_like_it_with_itself": 2, "bond_lengths_ang": {"H": [1.1, 1.1], "C": [1.52, 1.53]}, "height_over_the_clean_face's_outermost_heavy_atom_ang": 3.0, "doubt": "With a hole in every cell the work function is under 2 eV, so the species probably draws too many electrons. In one such test, putting the holes twice as far apart cut those by 30%, and the line by 0.11 eV. The hole draws much of an electron from the slab, although its species has no bond to the surface. That state may be weak in a spectrum, whose main line would then lie higher.", "binding_energy_eV": {"r²SCAN": 286.64, "RPBE": 286.47, "PBEsol": 286.51}, "shifts": [{"from": "free BuNH2's C bonded to 2 H and 2 C (the one at 290.58 eV in r²SCAN, 1.52 and 1.52 Å from its heavy neighbours)", "eV": {"RPBE": -0.71, "PBEsol": -0.58}, "initial-state_part_in_r²SCAN_eV": 0.93, "final-state_part_in_r²SCAN_eV": -1.39}], "in_r²SCAN": {"bader_charge_without_and_with_the_hole_e": [0.1, -1.1], "species'_gain_of_bader_electrons_with_the_hole": 0.56, "range_of_the_like_atoms'_initial-state_shifts_from_this_one_eV": [0.0, 0.2], "correction_for_the_hole's_images_already_included_eV": -0.01}}, {"line": "O 1s", "atom": "O5", "which_is": "surface O bonded to 3 Ti", "atoms_like_it_with_itself": 1, "bond_lengths_ang": {"Ti": [2.0, 2.03, 2.04]}, "hydrogen_bonds": ["accepted from N, 1.52 Å from the H"], "height_over_the_clean_face's_outermost_heavy_atom_ang": -0.1, "doubt": "With a hole in every cell the work function is under 2 eV, so the species probably draws too many electrons. In one such test, putting the holes twice as far apart cut those by 30%, and the line by 0.11 eV.", "binding_energy_eV": {"r²SCAN": 530.41, "RPBE": 530.28, "PBEsol": 530.48}, "in_r²SCAN": {"bader_charge_without_and_with_the_hole_e": [-1.28, -0.83], "correction_for_the_hole's_images_already_included_eV": -0.01}}], "agreement_of_the_functionals": {"shifts_whose_sign_they_agree_on": 4, "shifts_whose_sign_they_disagree_on": 0, "other_shifts_within_0.1_eV_of_zero_in_one_or_more": 1, "their_mean_span": "0.30 eV, or 19% of the shifts' mean size"}, "clean_face's_top_atoms'_binding_energies_in_r²SCAN_eV": ["O bonded to H and 3 Ti, 0.0 Å deep: 532.67", "N bonded to 6 Ti, 2.3 Å deep: 397.35", "O bonded to 3 Ti, 0.1 Å deep: 530.14"], "structure": {"about": "In Å, with z along the outward normal. The atoms with lines are numbered, and the rest of the species and the slab's nearest atoms follow.", "cell_ang": [[10.347, 0.0, 0.0], [-5.174, 8.961, 0.0], [0.0, 0.0, 24.0]], "atoms": ["N1 0.00 0.00 0.00", "C2 -0.11 0.68 1.31", "C3 -3.34 2.82 0.91", "C4 -2.47 1.57 0.97", "O5 0.81 1.26 -2.09", "H 0.46 0.63 -0.75", "C -1.00 1.91 1.19", "H -3.24 3.41 1.83", "H -3.06 3.45 0.06", "H -4.40 2.58 0.79", "H -2.82 0.91 1.77", "H -2.57 1.02 0.02", "H -0.90 2.48 2.12", "H -0.64 2.54 0.38", "H 0.90 0.95 1.62", "H -0.52 -0.03 2.04", "H 0.54 -0.87 -0.01", "H -0.91 -0.21 -0.47", "O -1.77 -0.23 -2.07", "Ti 1.67 2.76 -3.07", "Ti 1.70 -0.24 -3.13", "Ti -0.94 1.28 -3.14", "H 5.92 1.27 -1.05", "O 0.80 -1.71 -2.08", "O -1.78 2.75 -2.10", "O -4.37 4.25 -2.11", "O 5.97 1.26 -2.01", "N -0.04 2.75 -4.33", "N 2.52 1.27 -4.33", "N -0.05 -0.23 -4.33", "H -1.75 5.74 -1.04", "O 3.39 -0.23 -2.11", "O 0.81 4.24 -2.10", "O 3.39 2.76 -2.11", "Ti -0.88 -1.66 -3.16", "H -1.82 -3.29 -1.04", "Ti -3.46 2.83 -3.13", "O -1.78 5.74 -2.00", "Ti 0.81 1.27 -5.53", "O -1.78 -3.23 -2.00", "Ti -0.88 4.18 -3.14", "Ti 4.17 1.26 -3.14"]}, "run_times": ["the ground state of a slab in VASP, in PBEsol and then RPBE and then r²SCAN (128 atoms): 3,744 s on 16 vCPUs (Intel Xeon).", "a core hole of a slab in VASP, in PBEsol and then RPBE and then r²SCAN, 5 runs (128 atoms): 3,041 to 7,364 s each on 16 vCPUs (AMD EPYC)."]}